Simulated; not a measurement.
{"material": "amorphous Ge₃₈Si₂₇Te₃₅", "nominal_atomic_percent": {"Ge": 38.0, "Si": 27.0, "Te": 35.0}, "how_its_cells_were_made": "A learned potential (a NEP) cooled 6 melts of about 100 atoms (starting temperature 1200 K) at 0.7 K/ps, under 0.3 GPa, and another, PET-MAD, annealed them. VASP, in r²SCAN+rVV10 without spin, then relaxed each glass's atoms and volume at 0 K. The melts were cooled under a load, which was chosen to bring six trial glasses near their measured densities. So fast a quench leaves more disorder than a real glass has, and the composition may really crystallise or unmix.", "cell": "Number 5 of 6. One cell's values scatter about the glass's.", "atoms_in_the_cell": {"Ge": 38, "Si": 27, "Te": 35}, "structure": {"method": "A learned potential's quench, last relaxed in r²SCAN+rVV10 by our DFT code.", "cubic_cell_side_angstrom": 14.183, "positions_angstrom": {"Ge": [[10.79, 6.87, 6.56], [14.02, 10.37, 3.88], [10.94, 11.38, 11.7], [12.44, 13.83, 7.09], [2.43, 11.84, 13.43], [13.53, 9.28, 12.82], [2.55, 12.64, 2.7], [12.38, 0.72, 13.5], [12.36, 13.41, 1.41], [11.89, 9.38, 3.07], [3.67, 9.13, 4.72], [5.56, 5.96, 0.31], [11.89, 11.42, 7.64], [7.47, 3.29, 12.93], [4.44, 2.64, 10.57], [0.1, 12.7, 3.05], [2.85, 8.85, 1.27], [5.99, 4.41, 11.3], [7.2, 7.56, 9.09], [6.43, 1.08, 13.32], [12.47, 4.28, 7.67], [10.71, 13.91, 11.93], [6.59, 12.71, 3.0], [5.61, 10.86, 4.42], [5.2, 6.56, 12.17], [0.93, 1.56, 4.99], [0.43, 3.5, 6.46], [9.98, 5.65, 10.69], [2.73, 6.42, 12.42], [3.07, 0.47, 1.34], [13.38, 6.42, 0.37], [5.99, 11.54, 0.82], [8.44, 13.77, 13.15], [6.68, 8.51, 11.33], [2.97, 0.86, 7.91], [5.0, 12.58, 10.64], [4.41, 3.85, 0.93], [3.58, 3.62, 3.24]], "Si": [[0.2, 13.7, 10.31], [1.66, 8.86, 3.36], [8.99, 12.64, 3.28], [0.88, 2.95, 11.94], [0.44, 0.67, 12.38], [6.19, 0.95, 3.19], [13.44, 1.04, 8.86], [12.95, 3.86, 11.69], [3.04, 0.7, 5.58], [11.62, 3.0, 13.4], [4.54, 0.55, 11.85], [3.62, 11.11, 1.17], [5.12, 1.62, 8.52], [5.24, 1.54, 1.14], [4.66, 7.09, 4.03], [4.74, 2.01, 4.7], [2.89, 5.59, 4.34], [2.23, 3.49, 10.15], [1.18, 2.3, 8.39], [1.62, 8.34, 13.41], [9.7, 3.56, 12.14], [12.19, 2.84, 9.67], [9.71, 0.42, 4.33], [2.58, 0.03, 13.17], [4.92, 7.69, 1.81], [13.45, 14.08, 4.89], [6.08, 8.29, 7.08]], "Te": [[14.12, 11.45, 0.06], [11.1, 7.04, 3.95], [11.6, 8.6, 0.54], [2.83, 9.92, 11.72], [0.64, 6.55, 3.71], [7.73, 4.74, 0.94], [9.92, 0.43, 6.82], [3.58, 8.75, 7.27], [9.97, 10.64, 4.45], [1.35, 2.31, 2.47], [9.85, 1.84, 10.23], [7.28, 11.52, 12.3], [3.29, 12.43, 5.21], [11.89, 1.29, 3.4], [9.0, 11.29, 9.89], [12.7, 6.36, 11.82], [6.6, 13.83, 8.87], [7.02, 10.58, 6.58], [11.83, 4.35, 1.31], [2.61, 4.91, 6.72], [9.72, 12.38, 0.86], [6.07, 3.04, 6.62], [1.83, 4.35, 13.91], [7.56, 4.89, 9.25], [13.13, 6.8, 7.77], [9.6, 8.48, 8.35], [13.2, 11.41, 10.12], [10.21, 4.29, 6.43], [2.06, 6.0, 9.93], [8.34, 2.27, 3.33], [2.31, 12.82, 9.09], [8.86, 7.45, 12.37], [6.79, 6.64, 5.25], [14.01, 10.1, 6.48], [6.89, 9.3, 2.04]]}}, "density": {"method": "The volume that VASP's r²SCAN+rVV10 gave after the learned potential's quench.", "known_error": "It was about 4% under the measured density in 32 chalcogenide glasses and films.", "g_per_cm3": 4.65}, "thermal_conductivity": {"method": "Calculated by the harmonic theory of Allen and Feldman, in r²SCAN+rVV10 without spin, by our plane-wave PAW DFT code. That relaxed the cell's atoms again at its volume, to 0.003 eV/Å, and found its force constants by perturbation theory, at 300 eV and Γ. They were interpolated to 4×4×4 wavevectors. The long-ranged forces of the Born charges are left out in this cell, where the filled and empty levels at that k-point, which may be a defect's, lie within 0.5 eV, and the levels there are smeared by 0.05 eV. A mode's diffusivity sums its couplings to the others by the heat flux, and we gave that sum's delta function a Gaussian's standard deviation of 0.47 meV, which is four spacings of the lower half of the modes. The modes have Bose–Einstein statistics, and the structure is frozen at every temperature. Anharmonicity, the long free paths of sound waves, any electrons' heat and a film's interfaces are left out.", "known_error": "It usually reads low, and it failed its check on changes. For about 35 chalcogenide glasses and films at room temperature, it gave a median of about 0.75 of the measured value, and 0.6 to 1.15 for eight in ten. Most bulk selenides read about 0.7, as did Ge₂Sb₂Te₅, the best-measured film, while one laboratory's films and two Te-rich glasses mostly read high. It followed the changes among bulk Ge–Ga–Se glasses, but among like tellurides it did worse than assuming none. Other temperatures are unchecked, and many such glasses soften or crystallise below 600 K.", "at_300_k_w_per_m_k": 0.173, "along_x_y_and_z_at_300_k_w_per_m_k": [0.181, 0.17, 0.169], "by_temperature_w_per_m_k": {"100 K": 0.153, "150 K": 0.164, "200 K": 0.169, "250 K": 0.172, "300 K": 0.173, "400 K": 0.175, "500 K": 0.176, "600 K": 0.176}}, "run_times": ["r²SCAN+rVV10 relaxation, perturbation theory and Allen–Feldman sums in our DFT code (100 atoms): 783 s on 16 vCPUs (AMD EPYC)."]}